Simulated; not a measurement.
{"formula": "LaY3Ga2", "space_group": "Pmc2_1", "property": "relaxed structure and formation energy", "method": {"name": "r²SCAN", "program": "dft", "known_error": "On alloys and other crystals with few anions or none in our tests, it missed measured formation enthalpies by 0.05 eV per atom and volumes by 1.5% on average. Its competing phases and elements may have used any of our builds. Put on one zero, their energies agreed within 0.13 meV per atom in nine of ten, but about one magnetic run in fifty ended in another state."}, "notes": ["The hull is built from a list of measured and predicted phases of these elements, in the same method. Most of those were relaxed by a learned potential and then loosely by DFT, which in a few left the potential's cell as it was.", "In our tests the cohesive energies of 22 transition metals missed by 0.4 eV per atom on average, and a compound carries its elements' errors in proportion.", "The states at the Fermi level are averaged over about 0.1 eV.", "A label such as Y1 counts that element's sites, in the structure's order.", "The formation energy is relative to double hcp La, hcp Y (ferromagnetic in r²SCAN, unlike the real metal; the moments lower that metal by about 40 meV per Y atom) and α-Ga.", "Our list of phases has no other structure of this formula, so none was compared.", "r²SCAN can give a metal moments that are too large, or that the real one lacks, and can choose the wrong order."], "caution": "Some of these results are doubtful; see the notes after them.", "values": {"formation_energy_eV_per_atom": -0.514, "energy_above_hull_meV_per_atom": 31, "cohesive_energy_eV_per_atom": 4.18, "band_gap_eV": 0.0, "states_at_fermi_level_per_eV_per_atom": 0.57, "unenhanced_sommerfeld_coefficient_mJ_per_K2_per_mol_of_atoms": 1.35, "density_g_per_cm3": 5.38, "volume_Å3_per_atom": 28.02, "magnetic_order": "ferromagnetic", "kind_of_order_is_decided_in_this_method": true, "net_moment_μB_per_formula_unit": 2.01, "dimensions_of_bonding": 3, "is_polar": true, "nearest_neighbours_Å": {"Y–Ga": 2.89, "La–Ga": 3.24}, "neighbours": {"La": "5 Ga (1 at 3.24, 2 at 3.32 and 2 at 3.50 Å) and 8 Y at 3.61 to 3.85 Å", "Y1": "4 Ga (1 at 2.89, 2 at 3.00 and 1 at 3.02 Å), 6 Y (4 at 3.54 and 2 at 3.60 Å) and 2 La at 3.76 and 3.85 Å [distorted cuboctahedron]", "Y2": "4 Ga (2 at 2.93, 1 at 3.02 and 1 at 3.10 Å), 4 Y (2 at 3.54, 1 at 3.71 and 1 at 3.73 Å) and 4 La (2 at 3.61 and 2 at 3.65 Å) [distorted cuboctahedron]", "Y3": "5 Ga (1 at 3.16, 2 at 3.39 and 2 at 3.42 Å), 6 Y at 3.54 to 3.73 Å and 2 La at 3.79 Å", "Ga1": "8 Y (4 at 2.89 to 3.02 and 4 at 3.39 to 3.42 Å) and 1 La at 3.24 Å", "Ga2": "5 Y at 3.00 to 3.16 Å and 4 La (2 at 3.32 and 2 at 3.50 Å)"}, "lowest_mixture_of_other_formulas": [{"formula": "Y3Ga2", "space_group": "I4/mcm", "share_of_atoms": 0.833, "formation_energy_eV_per_atom": -0.653, "structure_is_from": "the Materials Project"}, {"formula": "La", "share_of_atoms": 0.167}], "energy_above_that_mixture_meV_per_atom": 31}, "structure": {"cell": {"a": 4.651, "b": 8.962, "c": 8.067}, "sites": [["La", "2a", 0, 0.0856, 0], ["Y", "2a", 0, 0.3299, 0.3791], ["Y", "2b", 0.5, 0.1837, 0.668], ["Y", "2b", 0.5, 0.4162, 0.0517], ["Ga", "2a", 0, 0.3688, 0.7513], ["Ga", "2b", 0.5, 0.1351, 0.2877]], "relaxed_in": "r²SCAN", "before_relaxation": {"source": "a calculated one from the Alexandria database", "space_group": "Pmc2_1", "cell": {"a": 5.034, "b": 9.686, "c": 6.643}, "sites": [["La", "2a", 0, 0.0493, 0], ["Y", "2a", 0, 0.3276, 0.3725], ["Y", "2b", 0.5, 0.1889, 0.7104], ["Y", "2b", 0.5, 0.4449, 0.0765], ["Ga", "2a", 0, 0.3627, 0.8313], ["Ga", "2b", 0.5, 0.145, 0.2564]]}}, "notes_on_the_results": {"notes": ["DFT reaches this structure both by itself and after a learned potential has taken the relaxation's first steps. No distortion of lower symmetry was looked for, except any that an order of spins or orbitals brings, so the crystal may be unstable against one.", "The crystal's relaxation moved far from the starting structure."]}, "run_times": {"relaxation_and_ground_state": ["The learned potential PET-MAD, first guess at the structure, which DFT may not use (12 atoms): 16 s on 4 vCPUs (AMD EPYC).", "r²SCAN single point, 33 runs (12 atoms): from 19 s (108 k-points, light settings) to 1.9 min (108 k-points, spin-polarised, light settings) on 4 vCPUs (AMD EPYC), summing to 34 min.", "r²SCAN single point, 78 runs: from 14 s (12 atoms, 280 k-points) to 3.2 min (24 atoms, 48 k-points, spin-polarised, light settings) on 16 vCPUs (AMD EPYC), summing to 63 min.", "r²SCAN relaxation, 6 runs (12 atoms): from 20 s (120 k-points, 6 steps) to 4.5 min (280 k-points, spin-polarised, 13 steps) on 16 vCPUs (AMD EPYC), summing to 11 min.", "r²SCAN relaxation (12 atoms, 48 k-points, 4 steps): 23 s on 4 vCPUs (AMD EPYC).", "r²SCAN single point with band energies (12 atoms, 280 k-points, bands at 137 k-points, spin-polarised): 58 s on 16 vCPUs (AMD EPYC).", "Together these used 22 vCPU-hours."]}}